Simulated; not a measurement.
{"formula": "La3Fe2Al3", "space_group": "C2/m", "property": "relaxed structure and formation energy", "method": {"name": "r²SCAN", "program": "dft", "known_error": "On magnetic metals in our tests, it missed measured formation enthalpies by 0.08 eV per atom and volumes by 2% on average. Its competing phases and elements may have used any of our builds. Put on one zero, their energies agreed within 0.13 meV per atom in nine of ten, but about one magnetic run in fifty ended in another state."}, "notes": ["The hull is built from a list of measured and predicted phases of these elements, in the same method. Most of those were relaxed by a learned potential and then loosely by DFT, which in a few left the potential's cell as it was.", "In our tests the cohesive energies of 22 transition metals missed by 0.4 eV per atom on average, and a compound carries its elements' errors in proportion.", "The states at the Fermi level are averaged over about 0.1 eV.", "A label such as La1 counts that element's sites, in the structure's order.", "The formation energy is relative to double hcp La, ferromagnetic bcc Fe and fcc Al.", "Our list of phases has no other structure of this formula, so none was compared.", "r²SCAN puts the magnetic metals Cr, Fe and Co too low in energy beside many of their compounds, so one that has been made can seem unstable, most of all where that element is among its competing phases. In our tests, the formation energies of CoSb, Co₂P, Zr₂Co, HfCo₂, FeGe, FeSi and Cr₃Si lay about 0.1 to 0.2 eV per atom above measured ones, but those of Pt's alloys with Cr or Fe (CrPt₃, FePt, FePt₃ and Fe₃Pt) lay about as far below.", "r²SCAN can give a metal moments that are too large, or that the real one lacks, and can choose the wrong order."], "structure": {"cell": {"a": 17.03, "b": 4.291, "c": 5.171, "beta": 95.78}, "sites": [["La", "2a", 0, 0, 0], ["La", "4i", 0.1568, 0, 0.5553], ["Fe", "4i", 0.2205, 0, 0.0646], ["Al", "2d", 0, 0.5, 0.5], ["Al", "4i", 0.3594, 0, 0.9539]], "relaxed_in": "r²SCAN", "before_relaxation": {"source": "a guess, made by putting other elements into a known structure and scaling its cell", "space_group": "C2/m", "cell": {"a": 16.276, "b": 4.505, "c": 5.025, "beta": 98.69}, "sites": [["La", "2a", 0, 0, 0], ["La", "4i", 0.1643, 0, 0.5675], ["Fe", "4i", 0.2097, 0, 0.0815], ["Al", "2d", 0, 0.5, 0.5], ["Al", "4i", 0.3534, 0, 0.9526]]}}, "values": {"formation_energy_eV_per_atom": -0.208, "energy_above_hull_meV_per_atom": 142, "cohesive_energy_eV_per_atom": 4.19, "band_gap_eV": 0.0, "states_at_fermi_level_per_eV_per_atom": 0.57, "unenhanced_sommerfeld_coefficient_mJ_per_K2_per_mol_of_atoms": 1.34, "density_g_per_cm3": 5.38, "volume_Å3_per_atom": 23.5, "magnetic_order": "ferromagnetic", "kind_of_order_is_decided_in_this_method": true, "net_moment_μB_per_formula_unit": 3.65, "dimensions_of_bonding": 3, "is_polar": false, "nearest_neighbours_Å": {"Fe–Al": 2.49, "Fe–Fe": 2.49, "La–Fe": 2.75, "La–Al": 3.21}, "neighbours": {"La1": "8 Al (4 at 3.21 and 4 at 3.36 Å), 4 La (2 at 3.70 and 2 at 3.72 Å) and 2 Fe at 3.74 Å", "La2": "4 Fe (1 at 2.75, 1 at 2.86 and 2 at 3.47 Å, the nearest two 135° apart), 6 Al (2 at 3.36, 2 at 3.39 and 2 at 3.41 Å) and 4 La (1 at 3.70, 1 at 3.72 and 2 at 3.92 Å) [1 more Al at 3.84 Å]", "Fe": "2 Fe at 2.49 Å, 3 Al (1 at 2.49 and 2 at 2.54 Å) and 4 La (1 at 2.75, 1 at 2.86 and 2 at 3.47 Å)", "Al1": "8 La (4 at 3.36 and 4 at 3.41 Å)", "Al2": "3 Fe (1 at 2.49 and 2 at 2.54 Å) and 6 La (2 at 3.21, 2 at 3.36 and 2 at 3.39 Å)"}, "shortest_distances_of_other_pairs_Å": {"Al–Al": 3.51}, "lowest_mixture_of_other_formulas": [{"formula": "LaAl", "space_group": "Cmcm", "share_of_atoms": 0.75, "formation_energy_eV_per_atom": -0.466, "structure_is_from": "the Materials Project"}, {"formula": "Fe", "share_of_atoms": 0.25}], "energy_above_that_mixture_meV_per_atom": 142}, "notes_on_the_results": {"notes": ["DFT reaches this structure both by itself and after a learned potential has taken the relaxation's first steps. No distortion of lower symmetry was looked for, except any that an order of spins or orbitals brings, so the crystal may be unstable against one."]}, "run_times": {"relaxation_and_ground_state": ["The learned potential PET-OMat, first guess at the structure, which DFT may not use (8 atoms): 7 s on 4 vCPUs (Intel Xeon).", "r²SCAN single point, 3 runs (8 atoms): from 8 s (240 k-points, light settings) to 12 s (60 k-points, spin-polarised) on 4 vCPUs (AMD EPYC), summing to 31 s.", "r²SCAN single point, 27 runs (spin-polarised): from 10 s (8 atoms, 240 k-points, light settings) to 60 s (32 atoms, 144 k-points) on 16 vCPUs (AMD EPYC), summing to 8.0 min.", "r²SCAN relaxation, 4 runs (spin-polarised): from 10 s (8 atoms, 100 k-points, 2 steps) to 35 s (16 atoms, 112 k-points, 7 steps) on 16 vCPUs (AMD EPYC), summing to 1.7 min.", "r²SCAN single point with band energies (8 atoms, 576 k-points, bands at 311 k-points, spin-polarised): 36 s on 16 vCPUs (AMD EPYC).", "Together these used 2.8 vCPU-hours."]}}